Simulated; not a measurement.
{"formula": "Nd3CuSnS7", "space_group": "P6_3", "property": "band gap under pressure", "method": {"name": "r²SCAN, from cells of slightly less and more volume with the shape and atoms relaxed, at 0 K", "program": "our DFT code", "known_error": "In our tests of r²SCAN on nine mostly stiff crystals without moments, the gap's dE/d ln V was on average 1.0 eV from the measured one and its dE/dP 7 meV per GPa, though a soft crystal's error per GPa can be many times that; none of those tests used our PAW files with 4f in the core."}, "notes": ["With 4f held in the core, the band edges are those of the other electrons, and the real crystal may have a 4f level between them.", "The slopes leave out spin–orbit coupling, which can change them.", "The remaining notes are on the crystal's structure and ground state.", "Nd is calculated as trivalent, with its 4f electrons held in the core, so their moment and levels are left out. Its PAW file is pslibrary's, regenerated with an added f projector that was set by agreement with VASP.", "r²SCAN puts Cu's and Ag's filled d levels too high, so such a compound's gap is typically 0.6 to 1.1 eV too narrow, and can close.", "The ground state's values with spin–orbit coupling are our DFT code's without it, plus the changes that VASP finds in r²SCAN, since our DFT code can't add it with our PAW files that hold 4f electrons in the core."], "structure": {"cell": {"a": 10.079, "c": 6.232}, "sites": [["Nd", "6c", 0.144, 0.3589, 0], ["Cu", "2a", 0, 0, 0.0827], ["Sn", "2b", "1/3", "2/3", 0.4294], ["S", "2b", "1/3", "2/3", 0.8096], ["S", "6c", 0.0875, 0.568, 0.26], ["S", "6c", 0.1054, 0.2545, 0.5607]], "relaxed_in": "r²SCAN", "starting_structure": "a calculated one from the Materials Project"}, "values": {"gap_slope_with_pressure_meV_per_GPa": 66.7, "gap_slope_with_log_volume_eV": -3.53, "least_direct_gap_slope_with_log_volume_eV": -3.54, "hydrostatic_bulk_modulus_GPa": 52.9}, "ground_state": {"method": "r²SCAN", "program": "our DFT code", "energy_above_hull_meV_per_atom": 0, "band_gap_eV": 2.03, "band_gap_with_spin_orbit_eV": 2.02, "magnetic_order_without_4f_moments": "none"}, "notes_on_the_results": {"notes": ["With 2% less and more volume (steps of 0.02 in ln V), and the shape and atoms relaxed, the pressure changes by +1.07 and −1.05 GPa, which is a bulk modulus of 52.9 GPa. Each 1% of volume changes a by 0.05% and c by 0.89%.", "The r²SCAN gap changes by +69 meV when squeezed and by −72 meV when stretched, so dE/d ln V is −3.53 eV and dE/dP is 66.7 meV per GPa.", "The gap stays direct, so the least direct gap has nearly the same slope."]}, "run_times": {"this_property": ["Our DFT code, r²SCAN relaxation in a fixed cell, 7 runs (24 atoms, 96 k-points): from 32 s (3 steps) to 57 s (5 steps) on 16 vCPUs (AMD EPYC), summing to 4.6 min.", "Our DFT code, r²SCAN single point with band energies, 3 runs (24 atoms, 36 k-points, bands at 33 k-points): 18 to 20 s each on 16 vCPUs (AMD EPYC), summing to 58 s.", "Together these used 89 vCPU-minutes."]}}